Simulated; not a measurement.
{"material": "amorphous SiO₂/largely crystalline HfO₂ with an oxide layer of U, at 10.9×10¹⁴ cations/cm²", "family": "thinner and thicker dipole layers between amorphous silica and largely crystalline hafnia", "design": {"dopant": "U", "codopant": null, "share": 50, "cations": 12}, "added_cations_1e14_per_cm2": {"U": 10.88}, "method": "Learned potentials made this structure. NEP89 quenched the two films, and PET-MAD relaxed them, and then, with every mass set to 25 u, melted the middle of the stack at 5000 K, held it at 3200 K for 4.5 ps, cooled it to 1400 K in 9 ps and then to 100 K, and relaxed it. r²SCAN at 500 eV (PAW, Γ point, dipole correction) then relaxed it for up to 12 steps, towards 0.12 eV/Å. Atoms tagged 0 stayed where the potentials put them, and those tagged 2 moved as one body. The undoped stacks' and crystalline oxides' values were calculated beforehand in the DFT code, with the same PAW files. A threshold shift is the vacuum step of a blank, which is the same stack with a layer of HfO₂, less this stack's. The blank's layer has as many cations as this one. What HSE06 adds to the blank is taken from a blank with eight. No cell was tested for whether bonds still join the silica to the hafnia.", "check_against_measurements": "At this dose the method failed its check. With La, Al and Y, mean shifts from the blank were 0.37 V off, where predicting no shift gives 0.29, though the three came out in the measured order. From the stack with no layer, which wasn't the check's zero, they were 0.20 V off. The measured values were interpolated or scaled from other doses, and the other elements and quantities are unchecked at this one. No measured shift was compared for U.", "limits": "There is no silicon channel, gate metal or fixed charge, and the layer was put at the interface by hand. The potentials have no explicit long-range electrostatics. PET-MAD's energies favour large dipoles more than r²SCAN's do, so it probably exaggerates differences between layers. The slab's free faces can set its gap. The melt's height is fixed by an assumed volume for each oxide, which the added thickness mostly repeats.", "note": "This is one small glass. Its step scatters from glass to glass by 0.6 to 1.2 V, depending on the layer, so only the mean of many is a prediction. A state's shares are as the DFT code divides it among the atoms, and another division would give other shares.", "zero_of_the_shifts": "The blank only adds HfO₂ to HfO₂, which should shift nothing, yet its vacuum step lies 0.41 ± 0.05 V from that of the stack with no layer, for an unknown cause. So the zero of these shifts is unsure by about that much, and those from the blank were mostly more negative than the measured ones. This layer's mean shift is negative from the blank and positive from the stack with no layer, so the calculation doesn't show which way it moves a threshold.", "threshold_shift_of_all_cells_V": {"mean": -0.301, "standard_error": 0.068, "cells": 117, "mean_from_the_stack_with_no_layer": 0.096}, "r2SCAN": {"vacuum_step_hafnia_less_silica_eV": -2.195, "slab_gap_eV": 1.193, "highest_filled_state_shares": {"Si": 0.05, "O": 0.95, "Hf": 0.0, "U": 0.01}, "lowest_empty_state_shares": {"Si": 0.0, "O": 0.11, "Hf": 0.0, "U": 0.89}, "threshold_shift_V": 0.767, "largest_force_left_eV_per_angstrom": 0.882, "dopants": {"U": {"effective_coordination_number": 3.99, "oxygen_bond_angstrom": 1.98, "share_of_its_oxygens_on_Si": 0.15, "share_of_its_oxygens_on_Hf": 0.39}}, "Si_O_Si_bridges": 44, "oxygens_on_one_Si": 9, "O_O_bonds": 0}, "structure_from_the_learned_potentials": {"cell_angstrom": [10.5, 10.5, 33.0], "elements": "Si Si O O O Si O Si Si O O Si O O Si O O O O O O Si O O Si Si Si Si O O O Si O O O O Si O Si O O O O O Si O O O Si O O Si O Si O O Si O O O Si O Si O O O O O Si O Si O O O O Hf O Hf O Hf O O Hf O Hf Hf O O Hf O O O Hf O Hf O Hf O O O Hf O Hf O Hf Hf O Hf O O O O O O O O O O O O Hf O O O O Hf Hf O O Hf O O O Hf Hf Hf O Hf O O Hf O O O U O O O O O O U O O U O O O O U O O O O U U O O O O O O O O O O O U O O U O U O O O U O O O U U", "tags": "011011000100011110110110101111011001110111111100100100111010000011000100212111112222122221121212211111221112212111212121221212121222212221112211111111111111111111111111111111111111111111111111", "positions_angstrom": [[5.265, 9.789, 6.5], [7.607, 5.758, 9.648], [10.343, 10.001, 17.811], [4.364, 3.748, 6.904], [8.954, 5.658, 10.618], [0.57, 6.896, 13.92], [2.082, 4.79, 7.555], [4.171, 7.804, 8.513], [0.012, 1.104, 7.226], [5.987, 5.036, 12.876], [4.382, 6.175, 8.232], [0.307, 8.926, 6.235], [2.952, 1.602, 7.709], [3.868, 0.084, 16.887], [9.406, 9.767, 11.093], [0.755, 2.708, 13.839], [9.072, 9.598, 15.367], [5.263, 8.869, 7.877], [0.53, 4.382, 11.716], [5.727, 3.633, 20.183], [6.665, 4.502, 9.025], [2.501, 7.275, 11.246], [1.806, 2.928, 9.436], [0.81, 10.486, 6.338], [1.939, 1.588, 14.068], [8.231, 9.89, 6.472], [1.979, 10.352, 11.474], [5.194, 5.638, 11.516], [1.607, 0.21, 14.976], [4.32, 9.457, 13.967], [0.596, 0.721, 8.725], [8.628, 8.798, 14.045], [0.427, 5.292, 14.364], [3.448, 6.298, 5.864], [4.139, 8.991, 5.574], [9.065, 9.353, 12.605], [5.842, 10.012, 13.736], [10.095, 4.456, 17.496], [2.056, 1.378, 9.043], [3.627, 7.879, 10.007], [9.288, 8.52, 10.036], [1.332, 6.417, 10.216], [6.412, 6.393, 10.638], [6.969, 8.835, 14.007], [0.094, 5.325, 10.435], [7.763, 1.863, 13.132], [1.498, 8.148, 5.444], [10.365, 4.466, 9.031], [0.13, 4.095, 13.256], [6.758, 9.815, 5.813], [2.825, 8.132, 7.654], [5.869, 3.403, 9.917], [8.307, 6.558, 8.324], [2.994, 7.885, 6.047], [2.746, 5.465, 17.255], [2.744, 0.463, 10.159], [7.239, 1.187, 11.747], [8.932, 0.849, 6.863], [2.3, 0.943, 12.631], [9.318, 9.075, 5.546], [3.603, 5.219, 7.124], [0.397, 2.699, 7.116], [4.455, 2.186, 7.511], [5.073, 0.924, 6.674], [6.716, 2.529, 10.982], [2.156, 8.548, 20.103], [5.297, 2.321, 8.91], [10.45, 8.149, 7.653], [1.056, 3.74, 8.225], [2.423, 8.866, 11.821], [9.045, 8.014, 8.483], [8.076, 9.159, 7.905], [2.139, 5.609, 27.496], [0.403, 4.391, 22.113], [9.135, 5.609, 27.493], [9.342, 8.339, 21.632], [7.375, 9.329, 21.867], [3.96, 5.977, 23.43], [7.781, 6.831, 21.4], [7.371, 0.289, 23.307], [9.128, 2.8, 27.552], [2.134, 0.358, 27.502], [0.386, 1.65, 27.13], [0.39, 0.397, 25.547], [9.18, 3.276, 22.139], [9.141, 9.488, 26.033], [9.14, 0.36, 27.504], [0.385, 3.123, 25.744], [3.887, 6.899, 27.129], [5.563, 9.832, 23.851], [5.879, 6.974, 23.291], [5.636, 8.049, 27.556], [7.568, 5.914, 23.469], [5.632, 0.358, 27.489], [2.155, 8.459, 22.174], [7.394, 0.392, 25.546], [2.138, 4.236, 26.025], [9.134, 4.465, 23.9], [0.362, 9.739, 21.937], [3.37, 5.395, 14.324], [4.772, 1.753, 16.039], [9.117, 1.787, 18.616], [9.132, 4.234, 26.027], [7.373, 5.645, 25.546], [0.456, 5.924, 23.448], [3.849, 0.524, 23.4], [0.184, 2.051, 21.124], [5.63, 4.238, 26.029], [2.139, 2.801, 27.553], [2.184, 0.753, 19.349], [2.137, 8.051, 27.555], [5.761, 6.29, 20.062], [2.173, 9.738, 23.895], [3.879, 2.054, 21.951], [7.391, 8.369, 25.744], [9.142, 1.683, 23.371], [5.632, 5.607, 27.507], [9.078, 9.736, 23.908], [3.875, 0.39, 25.541], [2.224, 4.504, 23.882], [5.638, 9.48, 26.025], [5.629, 2.799, 27.553], [3.87, 4.584, 21.933], [3.888, 8.365, 25.736], [3.937, 7.431, 21.955], [3.882, 1.649, 27.122], [2.168, 3.34, 22.15], [3.884, 3.113, 25.728], [1.226, 2.542, 17.539], [7.386, 6.898, 27.131], [0.39, 8.369, 25.734], [0.391, 5.646, 25.542], [7.379, 3.119, 25.734], [0.291, 0.498, 23.451], [0.39, 6.902, 27.124], [2.138, 9.487, 26.027], [3.891, 5.642, 25.545], [5.875, 7.87, 21.389], [1.902, 1.749, 23.386], [5.586, 4.496, 23.898], [7.382, 1.652, 27.125], [9.142, 8.049, 27.556], [7.225, 8.48, 17.023], [7.316, 1.788, 21.549], [7.206, 3.707, 13.987], [3.821, 6.399, 11.893], [5.536, 3.592, 15.269], [3.101, 6.124, 19.706], [5.126, 1.055, 19.611], [5.89, 0.772, 14.771], [0.39, 10.368, 11.169], [1.091, 7.294, 18.635], [6.099, 0.114, 12.222], [4.09, 7.747, 15.983], [0.468, 2.449, 19.156], [5.732, 1.779, 23.626], [9.663, 8.269, 19.694], [7.388, 3.981, 18.207], [8.066, 6.406, 18.31], [8.813, 5.274, 16.555], [2.1, 8.605, 17.628], [0.548, 7.171, 21.822], [8.328, 0.464, 10.781], [9.482, 7.366, 14.091], [2.89, 9.206, 15.518], [8.806, 9.152, 17.473], [1.506, 7.782, 14.937], [5.003, 8.846, 19.685], [3.204, 2.196, 14.855], [6.475, 1.535, 17.269], [2.196, 3.464, 20.047], [10.113, 7.217, 17.073], [5.3, 5.63, 17.33], [1.315, 6.889, 12.527], [8.986, 4.189, 13.171], [2.188, 7.021, 23.716], [4.197, 3.181, 17.796], [5.606, 3.132, 22.143], [8.345, 3.357, 15.555], [7.392, 4.403, 22.052], [4.378, 5.582, 15.742], [7.58, 10.273, 19.144], [7.054, 1.629, 19.107], [4.773, 4.268, 10.727], [3.553, 10.011, 21.712], [9.035, 3.921, 20.179], [3.746, 4.632, 18.905], [0.458, 5.834, 19.451], [7.413, 5.719, 15.378], [9.198, 7.048, 23.51], [3.595, 10.073, 19.388], [7.473, 5.235, 19.77]]}, "structure_after_r2SCAN": {"cell_angstrom": [10.5, 10.5, 33.0], "elements": "Si Si O O O Si O Si Si O O Si O O Si O O O O O O Si O O Si Si Si Si O O O Si O O O O Si O Si O O O O O Si O O O Si O O Si O Si O O Si O O O Si O Si O O O O O Si O Si O O O O Hf O Hf O Hf O O Hf O Hf Hf O O Hf O O O Hf O Hf O Hf O O O Hf O Hf O Hf Hf O Hf O O O O O O O O O O O O Hf O O O O Hf Hf O O Hf O O O Hf Hf Hf O Hf O O Hf O O O U O O O O O O U O O U O O O O U O O O O U U O O O O O O O O O O O U O O U O U O O O U O O O U U", "tags": "011011000100011110110110101111011001110111111100100100111010000011000100212111112222122221121212211111221112212111212121221212121222212221112211111111111111111111111111111111111111111111111111", "positions_angstrom": [[5.265, 9.789, 6.5], [7.619, 5.75, 9.653], [10.797, 9.03, 17.526], [4.364, 3.748, 6.904], [8.967, 5.652, 10.618], [0.455, 6.797, 13.839], [2.082, 4.79, 7.555], [4.171, 7.804, 8.513], [0.012, 1.104, 7.226], [5.822, 5.029, 13.057], [4.382, 6.175, 8.232], [0.307, 8.926, 6.235], [2.952, 1.602, 7.709], [3.902, -0.203, 16.459], [9.499, 9.745, 10.99], [0.728, 2.61, 13.771], [9.114, 9.374, 15.292], [5.263, 8.869, 7.877], [0.537, 4.352, 11.664], [5.721, 3.281, 19.74], [6.665, 4.502, 9.025], [2.544, 7.254, 11.252], [1.802, 2.923, 9.449], [0.81, 10.486, 6.338], [1.949, 1.52, 13.963], [8.231, 9.89, 6.472], [2.074, 10.32, 11.42], [5.225, 5.596, 11.599], [1.636, 0.045, 14.718], [4.445, 9.673, 13.75], [0.596, 0.721, 8.725], [8.643, 8.759, 13.89], [0.27, 5.182, 14.287], [3.448, 6.298, 5.864], [4.139, 8.991, 5.574], [9.062, 9.484, 12.514], [5.982, 10.094, 13.42], [10.15, 4.005, 17.355], [2.056, 1.378, 9.043], [3.61, 7.877, 10.011], [9.334, 8.442, 10.038], [1.331, 6.44, 10.259], [6.454, 6.326, 10.726], [6.99, 8.887, 13.842], [0.099, 5.334, 10.411], [8.064, 1.608, 12.834], [1.498, 8.148, 5.444], [10.365, 4.466, 9.031], [0.088, 3.972, 13.151], [6.758, 9.815, 5.813], [2.825, 8.132, 7.654], [5.881, 3.404, 9.902], [8.307, 6.558, 8.324], [2.994, 7.885, 6.047], [2.638, 5.129, 16.862], [2.799, 0.411, 10.089], [7.405, 1.09, 11.442], [8.932, 0.849, 6.863], [2.376, 0.997, 12.499], [9.318, 9.075, 5.546], [3.603, 5.219, 7.124], [0.397, 2.699, 7.116], [4.455, 2.186, 7.511], [5.073, 0.924, 6.674], [6.794, 2.534, 10.956], [2.027, 8.207, 19.588], [5.297, 2.321, 8.91], [10.45, 8.149, 7.653], [1.056, 3.74, 8.225], [2.506, 8.854, 11.931], [9.045, 8.014, 8.483], [8.076, 9.159, 7.905], [2.05, 5.236, 27.028], [0.327, 4.119, 21.624], [9.045, 5.236, 27.024], [9.204, 8.071, 21.365], [7.197, 8.911, 21.479], [3.835, 5.611, 22.955], [7.684, 6.4, 20.99], [7.254, -0.095, 22.878], [9.038, 2.426, 27.084], [2.044, -0.015, 27.034], [0.296, 1.277, 26.662], [0.3, 0.024, 25.078], [9.199, 2.867, 21.764], [9.052, 9.115, 25.564], [9.05, -0.013, 27.036], [0.296, 2.75, 25.276], [3.797, 6.526, 26.66], [5.461, 9.462, 23.414], [5.757, 6.563, 22.826], [5.547, 7.675, 27.087], [7.463, 5.518, 23.016], [5.543, -0.015, 27.02], [2.041, 8.096, 21.691], [7.305, 0.018, 25.078], [2.048, 3.863, 25.557], [9.066, 4.105, 23.444], [0.293, 9.419, 21.445], [3.03, 4.706, 13.86], [4.798, 1.471, 15.822], [9.351, 1.048, 18.212], [9.043, 3.861, 25.558], [7.283, 5.272, 25.078], [0.346, 5.591, 23.002], [3.731, 0.161, 22.954], [0.339, 1.663, 21.071], [5.54, 3.865, 25.561], [2.05, 2.428, 27.085], [2.137, 0.41, 19.0], [2.047, 7.678, 27.086], [5.673, 5.874, 19.571], [2.07, 9.368, 23.404], [3.785, 1.677, 21.468], [7.302, 7.996, 25.275], [9.012, 1.316, 23.004], [5.543, 5.233, 27.039], [9.016, 9.354, 23.355], [3.785, 0.016, 25.073], [2.137, 4.139, 23.402], [5.548, 9.107, 25.557], [5.54, 2.426, 27.085], [3.806, 4.199, 21.443], [3.798, 7.992, 25.267], [3.823, 7.049, 21.471], [3.792, 1.276, 26.654], [2.048, 2.93, 21.723], [3.794, 2.74, 25.259], [1.229, 1.972, 17.117], [7.297, 6.525, 26.662], [0.3, 7.996, 25.265], [0.302, 5.273, 25.073], [7.29, 2.746, 25.266], [0.253, 0.226, 22.918], [0.3, 6.529, 26.656], [2.049, 9.114, 25.559], [3.802, 5.269, 25.076], [5.77, 7.463, 20.926], [1.942, 1.41, 23.104], [5.52, 4.106, 23.421], [7.293, 1.279, 26.656], [9.052, 7.676, 27.088], [7.235, 8.335, 16.955], [7.154, 1.339, 21.164], [7.198, 3.26, 13.764], [3.861, 6.398, 11.906], [5.606, 3.347, 15.053], [3.074, 5.838, 19.256], [5.061, 0.738, 19.119], [6.039, 1.002, 14.28], [0.493, 10.284, 11.124], [1.367, 7.007, 17.897], [6.234, 0.035, 11.864], [3.958, 7.369, 14.835], [0.431, 2.096, 18.736], [5.577, 1.423, 23.216], [9.175, 8.1, 19.381], [7.353, 3.576, 17.847], [7.991, 5.989, 17.981], [8.962, 4.856, 16.245], [2.788, 8.103, 17.165], [0.381, 6.878, 21.438], [8.491, 0.436, 10.452], [9.405, 7.303, 13.739], [2.917, 8.956, 14.978], [8.915, 8.756, 17.382], [1.243, 7.663, 14.997], [4.981, 8.505, 19.255], [3.19, 2.124, 14.787], [6.547, 1.139, 16.914], [2.068, 3.185, 19.52], [9.965, 6.707, 16.672], [5.127, 5.464, 16.663], [1.431, 6.837, 12.602], [8.938, 3.992, 13.06], [2.095, 6.664, 23.248], [4.244, 2.909, 17.391], [5.506, 2.755, 21.727], [8.309, 2.94, 15.338], [7.352, 3.981, 21.591], [4.203, 5.141, 15.104], [7.458, 10.043, 18.96], [7.074, 1.335, 18.756], [4.822, 4.216, 10.803], [3.47, 9.643, 21.238], [8.983, 3.185, 19.758], [3.779, 4.384, 18.464], [0.463, 5.892, 18.982], [7.611, 5.378, 15.126], [9.053, 6.681, 23.134], [3.575, 9.744, 18.978], [7.463, 4.844, 19.406]]}, "run_times": ["melt and quench of 2 cells with the learned potential PET-MAD, 64 runs (192 atoms): 3,184 to 7,906 s each on 4 vCPUs (AMD EPYC, Intel Xeon).", "r²SCAN relaxation, 128 runs (192 atoms): 1,016 to 10,690 s each on 16 vCPUs (AMD EPYC, Intel Xeon).", "HSE06 single point, 4 runs (192 atoms): 844 to 1,442 s each on 16 vCPUs (AMD EPYC)."]}